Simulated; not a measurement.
{"formula": "Cs2KMnF6", "space_group": "Fm-3m", "property": "the elastic constants, and the bulk, shear and Young's moduli", "method": {"name": "small strains, starting from the crystal as relaxed in optB88-vdW", "program": "VASP 6.6.1", "run_in": "optB88-vdW", "as_run": ["VASP strained the relaxed crystal, in optB88-vdW."], "in_general": "The cell is strained slightly along each independent direction, its atoms are relaxed, and the elastic constants are read from the stresses, in the ground state's own method and magnetic order. The moduli are Hill's means for a dense polycrystal at 0 K. They say how a perfect crystal gives at first, and nothing of when it yields or breaks. Our DFT code, VASP or ABINIT gives the forces and stresses, and our own scripts fit the constants to them. Outside our DFT code they also relax the atoms, and they correct VASP's stress for its cutoff."}, "notes": ["VASP strained the relaxed crystal, in optB88-vdW."], "caution": "Some of these results are doubtful; see the notes after them.", "structure": {"cell": {"a": 9.037}, "sites": [["Cs", "8c", 0.25, 0.25, 0.25], ["K", "4a", 0, 0, 0], ["Mn", "4b", 0.5, 0.5, 0.5], ["F", "24e", 0.2833, 0, 0]], "relaxed_in": "optB88-vdW", "starting_structure": "a calculated one from the Materials Project"}, "values": {"bulk_modulus_in_GPa": null, "shear_modulus_in_GPa": null, "Young's_modulus_in_GPa": null}, "notes_on_the_results": {"notes": ["Stiffness: no reliable result. A strained cell lies 1.3 meV per atom lower than it would if its stress were linear in the strain, so the stresses give no reliable elastic constants. That can happen where a strain lets an open shell's orbitals or spins settle into another state, or where the crystal is near an instability.", "A linear fit to the stresses all the same gives, in GPa, C₁₁ = −8.1, C₁₂ = 63.2, C₄₄ = 16.0 (atoms relaxed under strains of about 1%, averaged over magnetic domains). By those the crystal would be mechanically unstable. These numbers may be far off, and don't count as results."]}, "run_times": {"this_calculation": ["The learned potential PET-OMat, finite-difference Hessian to precondition DFT's relaxation, 5 runs (10 atoms): 11 s each on 4 vCPUs (AMD EPYC), summing to 55 s.", "VASP, optB88-vdW relaxation in a fixed cell for the elastic constants, 5 runs (10 atoms, 9×9×9 k-mesh, spin-polarised): from 5.8 min (1 step) to 95 min (10 steps) on 16 vCPUs, summing to 3.8 h.", "VASP, optB88-vdW single point for the elastic constants (10 atoms, 9×9×9 k-mesh, spin-polarised): 5.4 min on 16 vCPUs (AMD EPYC).", "Together these used 63 vCPU-hours."]}}